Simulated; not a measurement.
{"formula": "MgZnPdF6", "space_group": "P-31c", "property": "effective masses", "method": {"name": "r²SCAN without spin–orbit coupling or phonons, as the bare bands' conductivity masses, averaged over each edge's carriers at 300 K", "program": "The DFT code and BoltzTraP2 26.3.1", "known_error": "We have no test on magnets or on bands as narrow as its electrons' and holes', whose masses depend strongly on the functional, and whose real carriers often hop as small polarons."}, "notes": ["A carrier's mass is the harmonic mean over directions.", "The distance to the next band is the least at one k-point, among the states within 0.1 eV of the edge.", "The moments are held in their order, which a real crystal may have lost at 300 K. Another order, even of nearly the same energy, can halve or double a heavy mass.", "Values are capped at 50 mₑ. A heavier mass is only rough, and the interpolation's noise can make it far too light.", "The remaining notes are on the crystal's structure and ground state.", "r²SCAN can choose the wrong magnetic order, or give one to a crystal that really has none."], "caution": "Some of these results are doubtful; see the notes after them.", "structure": {"cell": {"a": 5.219, "c": 9.154}, "sites": [["Mg", "2c", "1/3", "2/3", 0.25], ["Zn", "2d", "2/3", "1/3", 0.25], ["Pd", "2b", 0, 0, 0], ["F", "12i", 0.0061, 0.3524, 0.1341]], "relaxed_in": "r²SCAN", "starting_structure": "a calculated one from the Alexandria database"}, "values": {"electron_mass_mₑ": 38, "electron_masses_by_direction_mₑ": {"in the ab plane": 29, "along c": "over 50"}, "electron_density_of_states_mass_mₑ": 30, "effective_density_of_conduction_states_at_300_K_per_cm3": 4.1e+21, "conduction_bottom_at": "L", "distance_to_the_next_conduction_band_of_its_spin_eV": 0.01, "hole_mass_mₑ": 24, "hole_masses_by_direction_mₑ": {"in the ab plane": 19, "along c": "over 50"}, "hole_density_of_states_mass_mₑ": 28, "effective_density_of_valence_states_at_300_K_per_cm3": 3.8e+21, "valence_top_at": "M", "distance_to_the_next_valence_band_of_its_spin_eV": 0.0}, "ground_state": {"method": "r²SCAN", "program": "dft", "energy_above_hull_meV_per_atom": 30, "magnetic_order": "antiferromagnetic"}, "notes_on_the_results": {"notes": ["Electrons, whose edge lies at L: 29.0 mₑ in the ab plane and 90 along c, with a harmonic mean of 37.5. Their density-of-states mass, with all bands and valleys, is 29.8 mₑ. At the edge's own wavevector, the next band of its spin lies 0.08 eV higher. Among the states within 0.1 eV of the edge, that vertical distance falls to about 0.01 eV.", "Holes, whose edge lies at M: 19.1 mₑ in the ab plane and 56 along c, with a harmonic mean of 24.4. Their density-of-states mass, with all bands and valleys, is 28.4 mₑ. At the edge's own wavevector, the next band of its spin lies 0.19 eV lower. Among the states within 0.1 eV of the edge, that vertical distance falls to zero.", "The gap of these bands, 2.48 eV, is well under HSE06's, 4.31, so their edges may be other states than the real ones, or have other shapes.", "The remaining notes are on the crystal's structure and ground state.", "Without a U, the gap in r²SCAN of a compound with moments on an open d shell can be several times too narrow."]}, "run_times": {"this_property": ["r²SCAN single point with band energies, 5 runs (18 atoms, 196 k-points, spin-polarised): from 11 s (bands at 1 k-point) to 39 s (bands at 320 k-points) on 16 vCPUs (AMD EPYC), summing to 2.1 min.", "BoltzTraP2, band interpolation and Boltzmann transport (18 atoms, 14 bands, 65 irreducible k-points): 9 s on 4 vCPUs (Intel Xeon).", "Together these used 34 vCPU-minutes."]}}